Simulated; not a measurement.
{"formula": "CaNiZn2", "space_group": "Cmcm", "property": "relaxed structure and formation energy", "method": {"name": "r²SCAN", "program": "dft", "known_error": "On alloys and other crystals with few anions or none in our tests, it missed measured formation enthalpies by 0.05 eV per atom and volumes by 1.5% on average. Its competing phases and elements may have used any of our builds. Put on one zero, their energies agreed within 0.13 meV per atom in nine of ten, but about one magnetic run in fifty ended in another state."}, "notes": ["A learned potential took the relaxation's first steps, and DFT finished it. No distortion of lower symmetry was looked for, except any that an order of spins or orbitals brings, so the crystal may be unstable against one.", "The hull is built from a list of measured and predicted phases of these elements, in the same method. Most of those were relaxed by a learned potential and then loosely by DFT, which in a few left the potential's cell as it was.", "In our tests the cohesive energies of 22 transition metals missed by 0.4 eV per atom on average, and a compound carries its elements' errors in proportion.", "The states at the Fermi level are averaged over about 0.1 eV.", "The formation energy is relative to fcc Ca, ferromagnetic fcc Ni and hcp Zn.", "Our list of phases has no other structure of this formula, so none was compared."], "values": {"formation_energy_eV_per_atom": -0.273, "energy_above_hull_meV_per_atom": 23, "cohesive_energy_eV_per_atom": 2.69, "band_gap_eV": 0.0, "states_at_fermi_level_per_eV_per_atom": 0.54, "unenhanced_sommerfeld_coefficient_mJ_per_K2_per_mol_of_atoms": 1.27, "density_g_per_cm3": 5.31, "volume_Å3_per_atom": 17.95, "magnetic_order": "none", "dimensions_of_bonding": 3, "is_polar": false, "nearest_neighbours_Å": {"Ni–Zn": 2.45, "Ca–Ni": 2.84}, "neighbours": {"Ca": "3 Ni (1 at 2.84 and 2 at 2.99 Å) and 10 Zn (2 at 3.12, 4 at 3.23 and 4 at 3.29 Å)", "Ni": "6 Zn at 2.45 Å and 3 Ca (1 at 2.84 and 2 at 2.99 Å)", "Zn": "3 Ni at 2.45 Å, 3 Zn (1 at 2.67 and 2 at 2.69 Å) and 5 Ca (1 at 3.12, 2 at 3.23 and 2 at 3.29 Å)"}, "shortest_distances_of_other_pairs_Å": {"Ca–Ca": 3.72, "Ni–Ni": 3.95}, "lowest_mixture_of_other_formulas": [{"formula": "CaNi2Zn3", "space_group": "P6/mmm", "share_of_atoms": 0.432, "formation_energy_eV_per_atom": -0.31, "structure_is_from": "the Materials Project"}, {"formula": "Ca2Ni2Zn3", "space_group": "C2/m", "share_of_atoms": 0.345, "formation_energy_eV_per_atom": -0.274, "structure_is_from": "OQMD"}, {"formula": "Ca21Ni2Zn36", "space_group": "Fd-3m", "share_of_atoms": 0.224, "formation_energy_eV_per_atom": -0.302, "structure_is_from": "the Materials Project"}], "energy_above_that_mixture_meV_per_atom": 23}, "structure": {"cell": {"a": 3.949, "b": 10.183, "c": 7.14}, "sites": [["Ca", "4c", 0, 0.051, 0.25], ["Ni", "4c", 0, 0.7717, 0.25], ["Zn", "8f", 0, 0.3281, 0.0629]], "relaxed_in": "r²SCAN", "before_relaxation": {"source": "a calculated one from the Alexandria database", "space_group": "Cmcm", "cell": {"a": 3.952, "b": 10.174, "c": 7.319}, "sites": [["Ca", "4c", 0, 0.0529, 0.25], ["Ni", "4c", 0, 0.771, 0.25], ["Zn", "8f", 0, 0.3348, 0.0595]]}}, "notes_on_the_results": {"notes": ["No lower state came from starting with parallel or opposed spins."]}, "run_times": {"relaxation_and_ground_state": ["The learned potential PET-OMat, first guess at the structure, which DFT may not use (8 atoms): 10 s on 4 vCPUs (AMD EPYC).", "r²SCAN single point, 8 runs (8 atoms): from 8 s (240 k-points, light settings) to 37 s (240 k-points, spin-polarised, light settings) on 4 vCPUs, summing to 2.5 min.", "r²SCAN single point, 4 runs (16 atoms, spin-polarised, light settings): from 9 s (120 k-points) to 15 s (150 k-points) on 16 vCPUs (AMD EPYC), summing to 47 s.", "r²SCAN relaxation, 2 runs (8 atoms): 10 s (300 k-points, 6 steps) and 13 s (600 k-points, 5 steps) on 16 vCPUs (AMD EPYC).", "r²SCAN single point with band energies (8 atoms, 320 k-points, bands at 286 k-points): 18 s on 16 vCPUs (Intel Xeon).", "Together these used 34 vCPU-minutes."]}}